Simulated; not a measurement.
{"property": "adsorption energy", "adsorbate": "SiBr4", "adsorbate_name": "silicon tetrabromide", "adsorbate_formula": "Br4Si", "surface": "Ir(111), with a quarter layer of O in fcc hollows (2×2)", "series": ["Adsorption of the compounds SiX4 on Ir(111), with a quarter layer of O in fcc hollows (2×2), changing the ligands"], "definition": "The energy of the slab with one adsorbate, less those of the relaxed clean slab and the free adsorbate, so that a negative one means binding. It has no zero-point, thermal or spin–orbit term.", "method": "Plane-wave PAW DFT, with a dipole correction and Gaussian smearing of 0.2 eV, extrapolated to none. r²SCAN+rVV10 relaxed the slabs at a cutoff of 570 eV with a shifted 2×2 mesh, and their energies are single points with a shifted 3×3 mesh. rev-vdW-DF2 and vdW-DF2 each relaxed the lowest structure and its references again, with no search of its own (so a looser form may be lower in it) and with the slab scaled to its own lattice, at 510 eV (570 for vdW-DF2). The free adsorbate is in a box, at Γ with 0.01 eV of smearing. The DFT code's cutoffs are the middle of a smooth edge, and its single points have its search for lower electronic states. The slab's runs have no spin.", "slab": "The slab was cut from the bulk crystal, with 4 atomic layers. The lowest 2 are held at the bulk's places. Its cell has 64 Ir and 4 O, and one adsorbate on one side, which is 0.98 per nm².", "search": "The learned potential PET-MAD with D3 and another learned potential proposed poses from 208 starts and 48 further moves. DFT took a few steps in 12 trials, and went on to relax 4. The search was for the whole molecule, and didn't look for its reactions, whose products may lie much lower. Starts were put in contact, so a barrier may lie between the gas and a structure here.", "known_errors": "This sort of face wasn't checked against measurements. On others r²SCAN+rVV10 mostly bound small adsorbates too strongly, with mean errors of 23% for atoms, radicals and CO on bare metals, 31% for other molecules there and 41% on bare conducting compounds. Against the RPA on its own structures, on Cu, Ru, Mo and TiN, r²SCAN+rVV10 bound molecules more strongly by 0.42 eV on average (44%, in 38 cases), and atoms and radicals by 0.45 eV (12%, in 17). rev-vdW-DF2 did so by 21% and 13%. In 70 random cases, two searches that were at least as thorough as this one differed by over 0.05 eV in five (by up to 1.2 eV, or about 50%), and in a sixth only one of them found a minimum with the molecule whole. So a lower structure is missed in a few per cent or more. In 25 cases, 1.3 to 2 times the area moved the energy by 0.02 eV on average (1%), and 0.19 at most. On ten metallic faces two more held layers moved CO's and O's energies by 0.06 eV on average (2%), and by 0.13 at most. ", "adsorption_energy_eV": {"r²SCAN+rVV10": -1.78, "rev-vdW-DF2": null, "vdW-DF2": null}, "why_null": {"rev-vdW-DF2": "It didn't keep this form in that functional. It is split into Br2Si (bonded to the surface's Ir and O) and 2 × Br (bonded to the surface's Ir). Within the adsorbate 2 Br–Si bonds opened. Within the slab 2 Ir–O bonds opened.", "vdW-DF2": "It didn't keep this form in that functional. It is split into Br2Si (bonded to the surface's Ir and O) and 2 × Br (bonded to the surface's Ir). Within the adsorbate 2 Br–Si bonds opened. Within the slab 2 Ir–O bonds opened."}, "lower_product_from_another_start": {"about": "So in r²SCAN+rVV10 the whole adsorbate is at best metastable. The barrier to this wasn't calculated and may be high, and other products may lie lower.", "binding": "It is split into Br2Si (bonded to the surface's Ir and O) and 2 × Br (bonded to the surface's Ir). Within the adsorbate 2 Br–Si bonds opened. Within the slab 2 Ir–O bonds opened.", "energy_from_the_same_zero_eV": {"r²SCAN+rVV10": -3.26, "rev-vdW-DF2": -3.08, "vdW-DF2": -2.0}}, "log10_of_the_desorption_rate_per_s": {"about": "Only an estimate, which takes the binding energy for the barrier. Its prefactor of 1e16 per second is assumed, and could be off by two or three powers of ten. Each 0.1 eV of error in the energy is about another, and r²SCAN+rVV10 mostly binds too strongly, so the true rate is probably higher. A reaction may come first.", "150 °C": {"r²SCAN+rVV10": -5}, "300 °C": {"r²SCAN+rVV10": 0}}, "in_r²SCAN+rVV10": {"geometry": {"about": "A bond here is a distance within 0.4 Å of the sum of two covalent radii, or 0.3 Å with H.", "binding": "3 of its Br are each bonded to 1 Ir of the surface; its Si is bonded to 1 Ir and 1 O of the surface.", "bonds_to_the_surface": {"adsorbate Br (which had bonds to 1 Si) to surface Ir": {"ang": [2.51, 2.51], "bond_index_ICOBI": [0.39, 0.39]}, "adsorbate Si (which had bonds to 4 Br) to surface Ir (which had 1 O among its neighbours)": {"ang": [2.45], "bond_index_ICOBI": [0.39]}, "adsorbate Si (which had bonds to 4 Br) to surface O (which had bonds to 3 Ir)": {"ang": [1.71], "bond_index_ICOBI": [0.66]}, "adsorbate Br (which had bonds to 1 Si) to surface Ir (which had 1 O among its neighbours)": {"ang": [2.67], "bond_index_ICOBI": [0.28]}}, "height_of_its_lowest_Si_over_the_outermost_O_ang": 1.13, "its_most_changed_bonds_free_and_adsorbed_ang": {"Br–Si": [[2.194, 2.523], [2.194, 2.522], [2.194, 2.503], [2.194, 2.241]]}, "largest_move_in_the_slab_but_for_H_ang": {"O": 0.31}, "shortest_distance_to_its_periodic_images_ang": 5.81}, "parts_of_the_energy_eV": {"straining_the_slab": 0.93, "straining_the_adsorbate": 3.81, "between_its_periodic_images_without_the_slab": -0.01, "joining_the_two_in_those_shapes": -6.51}, "rVV10's_term_within_the_whole_eV": -0.94, "bader_charges_e": {"net_on_the_adsorbate's_atoms": 0.62, "at_its_closest_bonds_before_and_after": {"surface Ir": [-0.06, 0.03], "adsorbate Si (which had bonds to 4 Br)": [2.72, 2.4], "surface O (which had bonds to 3 Ir)": [-0.83, -1.24], "adsorbate Br (which had bonds to 1 Si)": [-0.68, -0.38]}}, "dipole_of_the_free_adsorbate_debye": 0.01, "work_function_clean_and_covered_eV": [5.76, 5.54], "d_band_centre_of_the_clean_site_from_the_fermi_level_eV": {"Ir": -2.27}, "vibrations": {"about": "Harmonic and unscaled. The slab is fixed but for atoms bonded to the adsorbate (unless 6.5 or more times as heavy as their partner), so some modes are partly the slab's. The zero-point change is with all of it fixed. The adsorbed list has only modes with over 12% of their kinetic energy on the adsorbate, so it may lack the Si–O stretching against the surface, in which mostly the slab's lighter atom moves. Modes against the surface are rough, and those under 100 cm⁻¹ aren't listed.", "free_per_cm": [489, 486, 486, 244, 134, 134, 134], "adsorbed_per_cm": [638, 405, 348, 219, 206, 197, 170, 152, 148, 133, 131, 125, 121, 117, 104], "change_of_zero_point_energy_on_adsorption_eV": 0.01}, "other_relaxed_structures": [{"binding": "1 of its Br is bonded to 1 Ir of the surface.", "closest_bonds": ["adsorbate Br (which had bonds to 1 Si) to surface Ir, 2.67 Å"], "energy_from_the_same_zero_eV": -0.95}], "structure": {"about": "In Å, from the slab's nearest atom, with z along the outward normal.", "cell_ang": [[10.844, 0.0, 0.0], [-5.422, 9.391, 0.0], [0.0, 0.0, 29.0]], "adsorbate": ["Si 0.05 -1.44 0.92", "Br 2.57 -1.39 0.97", "Br 0.29 -3.93 1.12", "Br 0.02 -0.89 3.09", "Br -2.47 -1.59 0.97"], "nearest_atoms_of_the_slab": ["O 0.00 0.00 0.00", "Ir 0.00 -1.67 -1.52", "Ir 2.71 -1.60 -1.53", "Ir -2.69 -1.61 -1.52", "Ir 1.27 -3.97 -1.37", "O 2.81 -4.79 -0.32", "Ir -1.36 -3.98 -1.54", "O 5.43 -0.06 -0.28", "O -2.75 -4.78 -0.26", "Ir 1.40 0.79 -1.57", "Ir 4.04 0.77 -1.52", "Ir 0.00 -6.33 -1.58", "Ir -1.39 0.78 -1.57", "Ir -4.03 0.77 -1.51", "Ir 5.43 -1.67 -1.51", "Ir -4.12 -3.95 -1.51", "Ir 4.17 -3.93 -1.50"]}}, "orbital_levels_from_the_vacuum_eV": {"about": "An empty level within 1.2 eV of the vacuum is left out.", "r²SCAN+rVV10": {"free_adsorbate": {"highest_filled": -7.7, "lowest_empty": -2.33}}}, "runs_below": "They are those on the slab with its adsorbate, and any that ran out of memory. The references' had like inputs, and are left out with their warnings. The first steps were stopped after six on purpose, which the DFT code can call a failure.", "run_times": ["relaxations with a learned potential, and not DFT (73 atoms): 17 s on one shared H100.", "search for poses with the learned potential PET-MAD-S 1.6.0 and D3 (73 atoms): 771 s on 16 vCPUs (AMD EPYC).", "r²SCAN+rVV10 first steps from several poses in the DFT code, 4 runs (73 atoms): 380 to 956 s each on 8 vCPUs (AMD EPYC, Intel Xeon).", "r²SCAN+rVV10 relaxation (73 atoms): 644 s on 8 vCPUs (Intel Xeon).", "r²SCAN+rVV10 forces at displaced structures, for vibrations, in the DFT code (73 atoms): 4,626 s on 8 vCPUs (AMD EPYC).", "r²SCAN+rVV10 single point, 3 runs (73 atoms): 518 to 2,287 s each on 8 vCPUs (Intel Xeon).", "rev-vdW-DF2 relaxation, 2 runs (73 atoms): 483 to 937 s each on 8 vCPUs (Intel Xeon).", "rev-vdW-DF2 single point, 2 runs (73 atoms): 104 to 161 s each on 8 vCPUs (AMD EPYC).", "vdW-DF2 relaxation, 2 runs (73 atoms): 281 to 689 s each on 8 vCPUs (AMD EPYC, Intel Xeon).", "vdW-DF2 single point, 2 runs (73 atoms): 55 to 102 s each on 16 vCPUs (AMD EPYC)."]}